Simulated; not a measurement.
{"material": "amorphous Zr₅₆Y₃₁Ta₁₃ oxide", "family": "amorphous high-κ oxides", "design": {"base": "Zr", "second": "Y", "second_percent": 31, "third": "Ta", "third_percent": 13, "fourth": null, "fourth_percent": 0, "nitrogen": 0}, "nominal_atomic_percent": {"O": 65.64, "Ta": 4.47, "Y": 10.65, "Zr": 19.24}, "method": "One cell of this glass, which learned potentials quenched from the melt and DFT then relaxed. One cell's values scatter about the glass's. Springs kept the hot anions from pairing. So fast a quench leaves more disorder than a real glass has, and the composition may really crystallise or unmix. VASP then calculated the cells in r²SCAN+rVV10 at one k-point, without spin. A cell counts as relaxed if no force is over 0.15 eV/Å. A learned potential proposes how the ions follow a strain or a field, and directions in which it slides are pinned. That can leave one cell's modulus a fifth too high. The moduli are Voigt's averages, an upper bound. Neighbours are counted within 1.32 times the cation's usual distance to its three nearest anions, and their means are over the cations. The mean bond length averages each kind of bond's median. The formation energy is from the elements' crystals and molecules, whose runs had their own cutoff and k-meshes, with no correction. The electrons' responses are plain r²SCAN's. The spectrum is of independent electrons on a finer mesh, with the empty bands raised by HSE06's shift. Tauc's line is fitted where α is 30,000 to 200,000 per cm, and no gap is given where it ends well below the cells' lowest transitions. The index is at 633 nm, from ε∞ in a finite field, with that spectrum's dispersion.", "check_against_measurements": {"summary": "Against measurements on dense films and bulk glasses of oxides and oxynitrides, this method's mean error, and its root-mean-square error in a change, were: density 1% low and 5% (45 cases); Young's modulus 18% low and 21% (29 cases); index 1% high and 3% (34 cases); dielectric constant κ 3% low and 37% (76 cases); Tauc gap 13% low and 23% (31 cases, and 1 with no value). Over amorphous materials of all sorts, they were 1% high and 2% for 50 bond lengths, and 1% high and 13% for 53 coordination numbers. No formation energy or thermal conductivity was compared.", "properties": {"density": {"bar": "met", "least_change_taken_as_resolved": "12%"}, "Young's modulus": {"bar": "missed, with an error in a change of 21% (23% among films), against a bar of 11% and 64% for predicting no change", "least_change_taken_as_resolved": "26%"}, "refractive index": {"bar": "missed, with an error in a change of 4.1% among films, against a bar of 3.5% and 19% for predicting no change", "least_change_taken_as_resolved": "7%"}, "dielectric constant κ": {"bar": "missed, with an error in a change of 37% (45% among films), against a bar of 15% and 90% for predicting no change", "least_change_taken_as_resolved": "57%"}, "Tauc gap": {"bar": "missed, with an error in a change of 23%, against a bar of 9% and 39% for predicting no change", "least_change_taken_as_resolved": "26%"}, "mean bond length": {"bar": "missed, with an error in a change of 2.7% among films, against a bar of 2% and 22% for predicting no change", "least_change_taken_as_resolved": "4%"}, "mean coordination number": {"bar": "missed, with an error in a change of 13% (15% among films), against a bar of 10% and 69% for predicting no change", "least_change_taken_as_resolved": "17%"}}}, "known_limit": "In the comparison with measurements, five of nine films with much La or Zr had a calculated κ of 1.6 to 1.8 times the measured one, though two of LaLuO₃ had a third too little. So a rise in κ that comes from adding either may not be real.", "atoms_in_the_cell": {"O": 63, "Ta": 4, "Y": 10, "Zr": 19}, "density_g_per_cm3": 5.538, "youngs_modulus_gpa": 98.772, "mean_coordination": 6.273, "mean_bond_length_angstrom": 2.163, "formation_energy_ev_per_atom": -3.622, "static_dielectric_constant": 21.427, "refractive_index": 2.081, "tauc_gap_ev": 5.106, "bulk_modulus_gpa": 87.94, "shear_modulus_gpa": 37.619, "electronic_dielectric_constant": 4.186, "hse06_gap_between_levels_at_gamma_ev": 4.944, "failures": [], "structure_from_the_learned_potential": {"cubic_cell_side_angstrom": 10.962, "positions_angstrom": {"O": [[2.693, 4.136, 5.15], [1.185, 2.184, 10.284], [0.115, 10.527, 0.57], [9.094, 5.285, 7.776], [0.18, 3.197, 4.626], [4.161, 2.266, 9.877], [2.834, 2.054, 7.382], [2.055, 4.46, 8.535], [0.499, 5.282, 6.46], [0.386, 8.425, 9.81], [7.121, 0.402, 3.969], [0.593, 8.826, 5.884], [3.11, 8.449, 4.978], [7.77, 4.48, 4.4], [5.451, 9.523, 5.354], [5.208, 3.858, 3.465], [8.001, 1.891, 8.008], [6.731, 2.154, 10.272], [5.912, 2.26, 5.44], [6.458, 2.316, 1.823], [5.341, 0.431, 7.643], [3.16, 3.754, 1.358], [3.012, 10.697, 3.705], [10.509, 10.875, 8.311], [2.582, 8.808, 1.684], [10.542, 2.809, 7.419], [2.31, 6.162, 10.63], [8.985, 7.791, 4.564], [7.837, 10.469, 7.039], [3.843, 6.475, 2.435], [10.031, 7.994, 7.724], [6.565, 8.271, 3.031], [9.187, 6.679, 10.493], [0.485, 9.944, 3.495], [3.916, 6.242, 6.491], [8.139, 9.031, 9.721], [0.012, 7.433, 1.269], [1.897, 10.672, 9.396], [9.366, 6.084, 2.784], [10.86, 4.586, 10.144], [1.027, 0.861, 5.508], [5.333, 10.373, 2.002], [2.636, 10.198, 7.007], [3.155, 0.871, 1.075], [9.065, 9.064, 1.938], [6.704, 5.689, 1.829], [9.616, 10.691, 5.315], [1.937, 7.37, 7.872], [0.93, 1.566, 2.62], [8.737, 3.769, 0.62], [8.964, 1.7, 2.552], [0.861, 4.817, 1.57], [5.034, 10.722, 10.044], [9.442, 1.474, 10.349], [7.485, 0.099, 0.648], [8.844, 2.199, 5.236], [7.15, 4.727, 9.446], [4.702, 4.897, 10.527], [5.925, 6.351, 4.941], [4.989, 4.149, 7.827], [7.426, 7.782, 6.74], [1.14, 6.88, 3.53], [5.458, 7.365, 8.371]], "Ta": [[0.27, 0.633, 10.01], [5.596, 3.632, 9.478], [8.167, 1.958, 0.868], [1.949, 10.104, 5.211]], "Y": [[7.083, 0.0, 9.198], [9.0, 3.558, 9.172], [4.344, 8.772, 3.192], [4.862, 4.384, 5.586], [7.672, 6.899, 8.765], [0.128, 6.135, 8.556], [1.819, 3.493, 3.146], [1.96, 6.685, 5.605], [9.545, 4.342, 5.767], [3.664, 6.134, 8.704]], "Zr": [[5.414, 7.716, 6.341], [6.284, 0.26, 5.9], [1.825, 10.74, 1.974], [7.07, 2.626, 3.855], [7.436, 6.415, 3.499], [5.042, 0.932, 0.642], [7.28, 10.045, 2.464], [1.014, 9.149, 8.055], [10.466, 8.06, 3.212], [9.925, 5.421, 0.972], [9.419, 1.108, 6.923], [9.085, 8.878, 6.257], [3.588, 0.689, 8.587], [1.916, 4.076, 10.642], [1.519, 3.334, 6.715], [10.506, 1.232, 4.078], [4.88, 4.886, 1.802], [9.707, 8.648, 10.914], [2.005, 6.895, 1.536]]}}, "structure_relaxed_by_dft": {"cubic_cell_side_angstrom": 10.929, "positions_angstrom": {"O": [[2.698, 4.165, 5.158], [1.138, 2.179, 10.243], [0.073, 10.488, 0.569], [9.063, 5.282, 7.759], [0.2, 3.203, 4.618], [4.109, 2.279, 9.848], [2.788, 2.027, 7.384], [2.057, 4.444, 8.492], [0.491, 5.293, 6.45], [0.394, 8.368, 9.804], [7.093, 0.461, 3.976], [0.588, 8.785, 5.859], [3.166, 8.421, 5.02], [7.641, 4.519, 4.488], [5.487, 9.522, 5.27], [5.159, 3.82, 3.441], [7.898, 1.939, 7.94], [6.684, 2.112, 10.246], [5.859, 2.271, 5.43], [6.442, 2.347, 1.807], [5.3, 0.396, 7.639], [3.194, 3.682, 1.339], [3.003, 10.646, 3.68], [10.477, 10.847, 8.246], [2.595, 8.777, 1.653], [10.499, 2.809, 7.406], [2.303, 6.127, 10.574], [8.937, 7.797, 4.546], [7.81, 10.454, 7.035], [3.865, 6.429, 2.361], [10.011, 7.975, 7.718], [6.556, 8.244, 2.921], [9.133, 6.637, 10.496], [0.504, 9.891, 3.496], [3.935, 6.227, 6.502], [8.114, 8.995, 9.699], [0.004, 7.373, 1.277], [1.865, 10.607, 9.395], [9.385, 5.999, 2.858], [10.841, 4.574, 10.13], [1.061, 0.857, 5.466], [5.325, 10.4, 2.055], [2.625, 10.174, 7.004], [3.107, 0.85, 1.029], [9.059, 9.022, 1.956], [6.741, 5.623, 1.827], [9.588, 10.688, 5.311], [1.954, 7.347, 7.85], [0.941, 1.566, 2.613], [8.737, 3.73, 0.61], [8.96, 1.628, 2.523], [0.91, 4.786, 1.568], [4.992, 10.682, 10.053], [9.36, 1.434, 10.259], [7.454, 0.075, 0.653], [8.811, 2.239, 5.197], [7.119, 4.706, 9.425], [4.688, 4.858, 10.469], [5.832, 6.453, 4.844], [4.995, 4.119, 7.755], [7.39, 7.767, 6.713], [1.193, 6.869, 3.517], [5.434, 7.396, 8.366]], "Ta": [[0.236, 0.621, 9.961], [5.586, 3.583, 9.407], [8.143, 1.934, 0.858], [1.943, 10.067, 5.191]], "Y": [[7.044, 10.91, 9.19], [8.984, 3.559, 9.139], [4.355, 8.731, 3.179], [4.886, 4.428, 5.545], [7.638, 6.88, 8.748], [0.146, 6.119, 8.551], [1.871, 3.476, 3.148], [1.984, 6.644, 5.594], [9.513, 4.38, 5.738], [3.677, 6.125, 8.7]], "Zr": [[5.358, 7.748, 6.323], [6.249, 0.295, 5.898], [1.799, 10.686, 1.95], [7.021, 2.638, 3.858], [7.423, 6.427, 3.491], [5.008, 0.943, 0.671], [7.285, 10.041, 2.483], [1.01, 9.106, 8.042], [10.456, 8.014, 3.223], [9.913, 5.378, 0.992], [9.351, 1.136, 6.901], [9.05, 8.864, 6.258], [3.545, 0.662, 8.578], [1.948, 4.028, 10.6], [1.511, 3.341, 6.7], [10.479, 1.259, 4.065], [4.906, 4.833, 1.748], [9.674, 8.604, 10.904], [2.018, 6.864, 1.51]]}}, "run_times": ["melt and quench on the learned potential PET-MAD-S 1.6 (with VASP's single points, to correct its pressure), 6 runs (96 to 102 atoms): 5,794 to 10,084 s each on 4 vCPUs (AMD EPYC).", "r²SCAN+rVV10 relaxation in VASP, 6 runs (96 to 102 atoms): 274 to 521 s each on 16 vCPUs (AMD EPYC, Intel Xeon).", "r²SCAN response to a field in VASP, 4 runs (96 to 102 atoms): 1,223 to 2,461 s each on 16 vCPUs (AMD EPYC, Intel Xeon).", "r²SCAN+rVV10 force constants in VASP, 4 runs (96 to 102 atoms): 375 to 675 s each on 16 vCPUs (AMD EPYC, Intel Xeon).", "r²SCAN+rVV10 elastic constants in VASP, 6 runs (96 to 102 atoms): 457 to 949 s each on 16 vCPUs (AMD EPYC, Intel Xeon).", "HSE06 levels in VASP, 4 runs (96 to 102 atoms): 182 to 414 s each on 16 vCPUs (AMD EPYC, Intel Xeon).", "r²SCAN optical spectrum in VASP, 4 runs (96 to 102 atoms): 471 to 1,036 s each on 16 vCPUs (AMD EPYC, Intel Xeon)."]}